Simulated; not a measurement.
{"formula": "YHfRu2", "space_group": "Fm-3m", "property": "Mössbauer parameters", "of": {"nucleus": "99Ru"}, "method": {"name": "r²SCAN", "program": "our DFT code", "known_error": "In our tests its isomer shifts missed 11 measured ones by 0.06 mm/s on average, of a range of 1.9."}, "notes": ["The parameters are for atoms at rest. Velocities are for the γ ray of 89.4 keV.", "The isomer shift is against Ru metal, from the density at the nucleus by a straight line that is fitted to the measured shifts of 11 sites. Four of those are complex ions, which we calculated in salts of our own choice.", "The values leave out spin–orbit coupling."], "caution": "The crystal's structure or ground state is in some doubt; see the notes after the results.", "values": {"sites": {"Ru": {"isomer_shift_mm_per_s": -0.15, "quadrupole_coupling_mm_per_s": 0}}}, "structure": {"cell": {"a": 6.605}, "sites": [["Y", "4a", 0, 0, 0], ["Hf", "4b", 0.5, 0.5, 0.5], ["Ru", "8c", 0.25, 0.25, 0.25]], "relaxed_in": "r²SCAN", "starting_structure": "a calculated one from the Alexandria database"}, "ground_state": {"method": "r²SCAN", "program": "our DFT code", "energy_above_hull_meV_per_atom": 52, "magnetic_order": "none"}, "repeats": [{"of": "a Mössbauer calculation", "report": ["Mössbauer parameters of ⁹⁹Ru, by VASP in r²SCAN, for the crystal at rest and without moments. Every atom is held where it was in our DFT code's calculation of the quadrupole splitting.", "Ru: no quadrupole splitting.", "By ABINIT in r²SCAN, with every atom held where it was in our DFT code's calculation, the isomer shift of ⁹⁹Ru is −0.18 mm/s at Ru. ABINIT freezes the core electrons, so it has a straight-line calibration of its own, which misses 11 measured sites by 0.06 mm/s on average.", "ABINIT's shift is for our DFT code's structure, and comes from a line of its own, fitted to nearly the same measured crystals. The number of sites follows from the structure, which the repeat holds, so it isn't checked."]}], "notes_on_the_results": {"notes": ["By Löwdin's projections, Ru's d orbitals hold 7.49 electrons. These counts move charge from anions to cations, so they compare only between sites with like neighbours, and to about 0.03 electron.", "The remaining notes are on the crystal's structure and ground state.", "Another structure of this formula, one from Alexandria in space group P4/mmm, lies 46 meV per atom below the crystal."]}, "run_times": {"this_property": ["Our DFT code, r²SCAN single point with electric field gradients, 2 runs (4 atoms): 14 s (5,488 k-points) and 27 s (24×24×24 k-mesh) on 4 vCPUs (Intel Xeon).", "Our DFT code, r²SCAN single point (4 atoms, 14×14×14 k-mesh): 18 s on 4 vCPUs (Intel Xeon).", "Together these used 3.9 vCPU-minutes."]}}